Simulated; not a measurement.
{"material": "amorphous Ho₀.₉Hf₀.₁O₁.₅₅ on GaN", "family": "amorphous insulators on GaN and silicon carbide", "design": {"channel": "GaN", "host": "Ho", "guest": "Hf", "share": 0.1, "nitrogen": 0}, "what": "one cell of amorphous Ho₀.₉Hf₀.₁O₁.₅₅", "formula": "Hf4Ho34O59", "method": "Quenched from the melt with the learned potential PET-MAD, which also gave the vibrations, and relaxed with its cell in r²SCAN (our DFT code). The gap with vibrations is from one snapshot, so its difference from the gap at rest is noisy. A gap is at Γ. It passes over one filled level for every 20 anions, and up to as many empty ones that are spread over fewer than ten atoms. The optical permittivity is from r²SCAN in VASP.", "check_against_measurements": {"summary": "Barriers for holes were compared with 18 photoemission values from three groups, mostly of simple oxides on GaN. A change of insulator within one group's values was 0.63 eV off, against 1.03 eV for predicting no change, but among the metal oxides alone it was hardly better than predicting no change. Barriers for electrons failed the same check (1.6 eV off, no better than no change), and oxynitrides, the interface's own dipole and the other properties are unchecked.", "properties": {"barrier for holes": {"bar": "missed, with an error in a change of 0.63 eV, where 0.5 was allowed and predicting no change gives 1.03", "least_change_taken_as_resolved": "0.65 eV"}}, "failed": {"barrier for electrons": "an error in a change of 1.63 eV, against a bar of 0.50 and 1.60 for predicting no change"}}, "known_limit": "Against 12 measured cases on GaN and SiC, ten of this method's conduction edges were within about 0.8 eV, as often high as low. MgO's was about 3 eV too low, and that of an oxide of Al and Ti 1.5 eV too high. So a change in the barrier for electrons between insulators was no better than predicting none. Where our DFT code holds a lanthanide's 4f shell in the core, it uses pslibrary's PAW files with an added f projector. That projector was set by agreement with VASP, so a repeat in VASP isn't wholly independent.", "caveats": ["The learned potential treated Ho as Y. DFT has Ho with its 4f shell in the core, so the edges leave out any 4f levels.", "By our own rule, a cell is partly crystallised if its cations' strongest Bragg peak is over half a perfect crystal's. Glassy ones have 0.15 to 0.4 of it, and some lie between.", "The hybrid's gaps of these glasses can miss those of real films by about 2 eV either way. Silica's is 9.9 eV against a measured 8.9 (Afanas'ev and Stesmans, 2000), and MgO's barriers on GaN are 2.3 eV for holes and 0.1 for electrons, against a measured 1.2 and 2.8 (Supardan and colleagues, 2019)."], "quench_ps": 13.8, "partly_crystallised": false, "density_g_cm3": 8.492, "optical_permittivity_zz": 3.789, "gap_ev": {"r2scan": 3.916, "hse06": 4.899, "dielectric_dependent_pbe0": 5.755, "dielectric_dependent_pbe0_with_vibrations": 5.668}, "cations": {"Hf": {"anions_around": 5.75, "median_bond_angstrom": 2.093}, "Ho": {"anions_around": 6.206, "median_bond_angstrom": 2.27}}, "largest_force_left_ev_angstrom": 0.023, "structure_from_learned_potential": {"lattice_angstrom": [[11.415, 0.0, 0.0], [0.0, 11.415, 0.0], [0.0, 0.0, 11.415]], "sites_fractional": [["Ho", 0.6571, 0.3199, 0.967], ["O", 0.5088, 0.9899, 0.8142], ["Ho", 0.1842, 0.2591, 0.4912], ["O", 0.5973, 0.9302, 0.0708], ["O", 0.0074, 0.8937, 0.2734], ["O", 0.0656, 0.6385, 0.162], ["Ho", 0.5535, 0.3066, 0.5211], ["Ho", 0.3553, 0.1332, 0.7466], ["Ho", 0.9639, 0.3302, 0.0052], ["Ho", 0.1821, 0.9026, 0.8879], ["Ho", 0.1433, 0.5242, 0.2983], ["Ho", 0.004, 0.203, 0.2906], ["Ho", 0.1942, 0.963, 0.2836], ["O", 0.5376, 0.4779, 0.6254], ["O", 0.8618, 0.9703, 0.0189], ["O", 0.0221, 0.9844, 0.7956], ["Ho", 0.9428, 0.6091, 0.816], ["O", 0.8093, 0.1381, 0.6563], ["Hf", 0.6485, 0.0668, 0.7293], ["O", 0.9717, 0.7033, 0.6376], ["O", 0.8066, 0.3744, 0.1087], ["O", 0.1731, 0.5371, 0.8026], ["O", 0.9798, 0.4495, 0.695], ["O", 0.6721, 0.9636, 0.5843], ["Ho", 0.1251, 0.5883, 0.614], ["O", 0.0567, 0.7495, 0.9237], ["Ho", 0.1537, 0.5944, 0.9887], ["Ho", 0.8089, 0.0703, 0.4753], ["O", 0.7502, 0.3719, 0.5245], ["Ho", 0.3728, 0.2643, 0.2772], ["O", 0.5246, 0.1558, 0.6412], ["O", 0.4455, 0.8745, 0.5516], ["O", 0.9583, 0.2347, 0.8403], ["O", 0.1959, 0.1521, 0.2684], ["O", 0.3146, 0.6705, 0.6334], ["Ho", 0.0024, 0.7788, 0.4235], ["O", 0.6953, 0.5171, 0.2768], ["O", 0.9134, 0.913, 0.5322], ["O", 0.6347, 0.1753, 0.1189], ["Ho", 0.3292, 0.7621, 0.4578], ["Ho", 0.9895, 0.8276, 0.0967], ["O", 0.3862, 0.9298, 0.3083], ["O", 0.2136, 0.4188, 0.5875], ["O", 0.2587, 0.9465, 0.7149], ["Hf", 0.884, 0.0614, 0.8679], ["O", 0.0651, 0.366, 0.3578], ["O", 0.7303, 0.4387, 0.8123], ["Hf", 0.6352, 0.5743, 0.7456], ["O", 0.003, 0.177, 0.102], ["O", 0.3325, 0.5489, 0.0458], ["Ho", 0.5304, 0.8276, 0.231], ["O", 0.6979, 0.657, 0.5983], ["O", 0.9694, 0.5183, 0.9823], ["O", 0.5029, 0.2319, 0.8965], ["O", 0.9067, 0.6171, 0.3575], ["O", 0.5488, 0.6882, 0.0893], ["O", 0.3671, 0.2027, 0.0991], ["Ho", 0.7036, 0.8117, 0.954], ["O", 0.7307, 0.1609, 0.8688], ["O", 0.1749, 0.1758, 0.6625], ["O", 0.4824, 0.5121, 0.8543], ["O", 0.1562, 0.9468, 0.0837], ["Ho", 0.3627, 0.4902, 0.6978], ["O", 0.1638, 0.3327, 0.9781], ["Ho", 0.7417, 0.0283, 0.1702], ["Ho", 0.374, 0.3607, 0.9744], ["Ho", 0.1875, 0.1457, 0.06], ["O", 0.6356, 0.1686, 0.4191], ["Ho", 0.7978, 0.8153, 0.6524], ["Ho", 0.7583, 0.5463, 0.4531], ["O", 0.7752, 0.6865, 0.8163], ["Ho", 0.0914, 0.0017, 0.6103], ["O", 0.5543, 0.723, 0.8255], ["Ho", 0.4137, 0.8311, 0.7278], ["O", 0.8238, 0.1544, 0.293], ["Ho", 0.4852, 0.0785, 0.0004], ["O", 0.1592, 0.6517, 0.4341], ["O", 0.8163, 0.735, 0.0886], ["Ho", 0.1303, 0.3376, 0.7739], ["O", 0.5346, 0.4035, 0.0851], ["O", 0.3691, 0.2031, 0.4611], ["O", 0.2943, 0.0685, 0.9194], ["O", 0.0244, 0.1314, 0.4706], ["O", 0.3216, 0.7633, 0.9059], ["O", 0.5254, 0.3659, 0.34], ["Ho", 0.8547, 0.569, 0.1667], ["O", 0.1697, 0.8904, 0.462], ["O", 0.4508, 0.6833, 0.3309], ["O", 0.6554, 0.9393, 0.3217], ["Ho", 0.4904, 0.5259, 0.228], ["Ho", 0.8352, 0.3243, 0.6939], ["Hf", 0.4446, 0.6512, 0.9586], ["O", 0.3216, 0.3239, 0.7866], ["Ho", 0.6896, 0.3022, 0.2581], ["O", 0.7654, 0.9361, 0.8051], ["O", 0.308, 0.4384, 0.2651], ["Ho", 0.5189, 0.0186, 0.455]]}, "structure_after_r2scan": {"lattice_angstrom": [[11.194, -0.031, -0.062], [-0.031, 11.279, -0.096], [-0.062, -0.096, 11.253]], "sites_fractional": [["Ho", 0.6432, 0.32, 0.9408], ["O", 0.5088, 0.9914, 0.8099], ["Ho", 0.1733, 0.2496, 0.4772], ["O", 0.5936, 0.9305, 0.0795], ["O", 0.0033, 0.9017, 0.2858], ["O", 0.0705, 0.643, 0.1752], ["Ho", 0.5963, 0.303, 0.5224], ["Ho", 0.3538, 0.1278, 0.7476], ["Ho", 0.9642, 0.3383, 0.9946], ["Ho", 0.1807, 0.8994, 0.896], ["Ho", 0.156, 0.5156, 0.2973], ["Ho", 0.9791, 0.2313, 0.2744], ["Ho", 0.1934, 0.9819, 0.304], ["O", 0.5488, 0.4622, 0.6364], ["O", 0.8513, 0.9536, 0.0258], ["O", 0.0237, 0.9939, 0.8097], ["Ho", 0.946, 0.6108, 0.816], ["O", 0.7472, 0.1794, 0.5952], ["Hf", 0.6485, 0.0689, 0.7173], ["O", 0.9852, 0.7084, 0.646], ["O", 0.8725, 0.3669, 0.1644], ["O", 0.1871, 0.5349, 0.8083], ["O", 0.9913, 0.4548, 0.6919], ["O", 0.6788, 0.9575, 0.5821], ["Ho", 0.1326, 0.5833, 0.6154], ["O", 0.0549, 0.75, 0.9302], ["Ho", 0.1566, 0.5997, 0.9929], ["Ho", 0.8127, 0.0505, 0.461], ["O", 0.7606, 0.4061, 0.5178], ["Ho", 0.3984, 0.2544, 0.2871], ["O", 0.5076, 0.1474, 0.6203], ["O", 0.4421, 0.875, 0.5562], ["O", 0.9655, 0.2419, 0.8224], ["O", 0.1619, 0.1674, 0.2515], ["O", 0.3267, 0.6615, 0.6345], ["Ho", 0.0032, 0.7745, 0.4281], ["O", 0.6917, 0.5178, 0.2415], ["O", 0.9223, 0.9141, 0.5421], ["O", 0.6621, 0.1797, 0.0813], ["Ho", 0.3379, 0.7554, 0.4555], ["Ho", 0.9895, 0.8288, 0.1084], ["O", 0.3839, 0.9038, 0.3097], ["O", 0.2236, 0.4082, 0.5877], ["O", 0.255, 0.9389, 0.7215], ["Hf", 0.8929, 0.0734, 0.8923], ["O", 0.0615, 0.3755, 0.3694], ["O", 0.7518, 0.4462, 0.8145], ["Hf", 0.6426, 0.577, 0.7501], ["O", 0.9724, 0.153, 0.0529], ["O", 0.336, 0.5417, 0.0588], ["Ho", 0.5459, 0.8236, 0.2424], ["O", 0.687, 0.6669, 0.6051], ["O", 0.9732, 0.524, 0.984], ["O", 0.4977, 0.2225, 0.8874], ["O", 0.8659, 0.6446, 0.3688], ["O", 0.5435, 0.6865, 0.0981], ["O", 0.3676, 0.194, 0.1076], ["Ho", 0.7116, 0.8177, 0.9596], ["O", 0.7457, 0.1813, 0.8363], ["O", 0.1778, 0.1722, 0.6561], ["O", 0.4983, 0.496, 0.8714], ["O", 0.1561, 0.9465, 0.0938], ["Ho", 0.3696, 0.4785, 0.701], ["O", 0.1583, 0.3319, 0.9902], ["Ho", 0.7422, 0.0334, 0.1691], ["Ho", 0.3663, 0.3534, 0.9863], ["Ho", 0.1772, 0.1399, 0.0611], ["O", 0.5682, 0.1817, 0.3565], ["Ho", 0.8024, 0.8172, 0.6586], ["Ho", 0.6972, 0.5652, 0.4357], ["O", 0.78, 0.6948, 0.8191], ["Ho", 0.0949, 0.9974, 0.6159], ["O", 0.5526, 0.7196, 0.832], ["Ho", 0.4121, 0.8258, 0.7304], ["O", 0.8056, 0.1622, 0.3008], ["Ho", 0.483, 0.0722, 0.0004], ["O", 0.1625, 0.6453, 0.4341], ["O", 0.8156, 0.7308, 0.0924], ["Ho", 0.1334, 0.3356, 0.766], ["O", 0.5388, 0.3785, 0.1012], ["O", 0.3254, 0.1357, 0.4215], ["O", 0.294, 0.0655, 0.9238], ["O", 0.0139, 0.1333, 0.4612], ["O", 0.3168, 0.7566, 0.9144], ["O", 0.5453, 0.4037, 0.3673], ["Ho", 0.8648, 0.5731, 0.1832], ["O", 0.175, 0.8864, 0.4699], ["O", 0.4966, 0.6749, 0.3572], ["O", 0.668, 0.9469, 0.3305], ["Ho", 0.4878, 0.5272, 0.2254], ["Ho", 0.8418, 0.331, 0.6835], ["Hf", 0.4453, 0.6466, 0.9621], ["O", 0.3213, 0.3193, 0.7979], ["Ho", 0.6832, 0.3157, 0.2371], ["O", 0.7683, 0.9498, 0.8064], ["O", 0.3198, 0.4278, 0.2784], ["Ho", 0.4968, 0.0224, 0.4519]]}, "run_times": ["r²SCAN and HSE06 on the channel's crystal in our DFT code (4 atoms): 11 s on 16 vCPUs (Intel Xeon).", "melt, quench and vibrations of the glass with PET-MAD, 6 runs (97 atoms): 1,953 to 2,037 s each on 4 vCPUs (AMD EPYC).", "r²SCAN relaxation of the glass in our DFT code, 6 runs (97 atoms): 180 to 1,011 s each on 16 vCPUs (Intel Xeon).", "levels of the glass in our DFT code, once with HSE06 and twice with dielectric-dependent PBE0, 6 runs (97 atoms): 402 to 570 s each on 16 vCPUs (Intel Xeon).", "melt and quench of the insulator on the channel with PET-MAD, 10 runs (279 atoms): 588 to 1,548 s each on 16 vCPUs (AMD EPYC, Intel Xeon).", "r²SCAN relaxation of the stack in our DFT code, 10 runs (369 atoms): 468 to 1,016 s each on 16 vCPUs (Intel Xeon)."]}